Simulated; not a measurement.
{"material": "amorphous Al₂Si₂O₇ on monolayer WS₂", "family": "amorphous insulators on monolayer channels", "design": {"channel": "WS2", "host": "Al", "guest": "Si", "share": 0.5, "nitrogen": 0}, "what": "one cell of amorphous Al₂Si₂O₇", "formula": "Al22O77Si22", "method": "Quenched from the melt with the learned potential PET-MAD, which also gave the vibrations, and relaxed with its cell in r²SCAN (our DFT code). The gap with vibrations is from one snapshot, so its difference from the gap at rest is noisy. A gap is at Γ. It passes over one filled level for every 20 anions, and up to as many empty ones that are spread over fewer than ten atoms. The optical permittivity is from r²SCAN in VASP.", "check_against_measurements": {"summary": "This method failed its check, against 20 barriers for holes by photoemission on MoS₂ and WS₂ of one or more layers. A change of insulator was 1.31 eV off (root mean square), where 0.5 was allowed and predicting no change gives 1.28. The values were 1.0 eV off, and the worst, one each of TiO₂ and ZnO, 2.5 eV. Three changes of channel on silica were 0.95 eV off, against 0.57. Six conduction edges by internal photoemission were from 0.4 eV too low to 1.4 eV too high. These figures are from before hydrogen was tethered to the anions in the melt. The channel's gap, which the barrier for electrons subtracts, is unchecked, as are the density, the permittivity and the bonds.", "properties": {}}, "caveats": ["By our own rule, a cell is partly crystallised if its cations' strongest Bragg peak is over half a perfect crystal's. Glassy ones have 0.15 to 0.4 of it, and some lie between.", "The hybrid's gaps of these glasses can miss those of real films by about 2 eV either way. Silica's is 9.9 eV against a measured 8.9 (Afanas'ev and Stesmans, 2000)."], "quench_ps": 13.8, "partly_crystallised": false, "density_g_cm3": 2.3, "optical_permittivity_zz": 2.213, "gap_ev": {"r2scan": 5.0, "hse06": 6.114, "dielectric_dependent_pbe0": 8.943, "dielectric_dependent_pbe0_with_vibrations": 8.568}, "cations": {"Al": {"anions_around": 4.136, "median_bond_angstrom": 1.784}, "Si": {"anions_around": 4.0, "median_bond_angstrom": 1.619}}, "largest_force_left_ev_angstrom": 0.023, "structure_from_learned_potential": {"lattice_angstrom": [[12.064, 0.0, 0.0], [0.0, 12.064, 0.0], [0.0, 0.0, 12.064]], "sites_fractional": [["Al", 0.1233, 0.6887, 0.6663], ["Si", 0.7502, 0.2044, 0.6733], ["O", 0.7933, 0.378, 0.935], ["Al", 0.1111, 0.9117, 0.5949], ["O", 0.7039, 0.1139, 0.3345], ["O", 0.1656, 0.9319, 0.9525], ["O", 0.8296, 0.9307, 0.699], ["Si", 0.1667, 0.3867, 0.3566], ["Si", 0.1885, 0.8094, 0.0064], ["O", 0.9232, 0.9476, 0.2801], ["Si", 0.5663, 0.0255, 0.6111], ["O", 0.5492, 0.6743, 0.1881], ["Al", 0.8977, 0.8831, 0.4037], ["O", 0.6078, 0.91, 0.6668], ["O", 0.4046, 0.5551, 0.0742], ["O", 0.3097, 0.1257, 0.2104], ["Al", 0.04, 0.4772, 0.5778], ["O", 0.2025, 0.2159, 0.0178], ["O", 0.7113, 0.6197, 0.4866], ["Si", 0.9269, 0.0345, 0.1806], ["O", 0.8058, 0.0607, 0.1285], ["O", 0.1037, 0.8307, 0.7177], ["O", 0.2438, 0.9152, 0.3047], ["O", 0.0449, 0.1165, 0.906], ["O", 0.5709, 0.4454, 0.1729], ["Si", 0.5511, 0.5741, 0.8283], ["O", 0.1742, 0.7778, 0.5399], ["O", 0.216, 0.556, 0.8959], ["Al", 0.3576, 0.2097, 0.3315], ["O", 0.9862, 0.1489, 0.2133], ["O", 0.2176, 0.5109, 0.3524], ["Al", 0.074, 0.5928, 0.9089], ["Al", 0.9208, 0.0275, 0.7479], ["O", 0.3706, 0.0649, 0.3885], ["O", 0.1733, 0.8115, 0.1367], ["Al", 0.6744, 0.6431, 0.6182], ["O", 0.5921, 0.6785, 0.9049], ["O", 0.114, 0.3122, 0.8393], ["Si", 0.6263, 0.7998, 0.9556], ["Si", 0.1166, 0.1291, 0.5973], ["O", 0.4242, 0.5269, 0.2929], ["O", 0.8799, 0.3787, 0.1611], ["O", 0.4393, 0.062, 0.6224], ["Al", 0.3518, 0.9971, 0.5292], ["O", 0.8409, 0.5425, 0.3328], ["Al", 0.8258, 0.4116, 0.2902], ["O", 0.1863, 0.2257, 0.6576], ["Si", 0.1915, 0.3382, 0.7321], ["O", 0.6929, 0.8677, 0.8614], ["O", 0.1425, 0.4546, 0.6801], ["O", 0.6964, 0.7994, 0.0678], ["O", 0.9252, 0.3971, 0.599], ["O", 0.7839, 0.2292, 0.5428], ["Si", 0.2002, 0.7906, 0.2648], ["O", 0.2658, 0.6497, 0.6823], ["Al", 0.6793, 0.0707, 0.1859], ["O", 0.6459, 0.1207, 0.6599], ["O", 0.966, 0.9303, 0.8653], ["O", 0.0471, 0.6205, 0.5568], ["Al", 0.2906, 0.5283, 0.7651], ["Al", 0.3378, 0.6136, 0.9648], ["Al", 0.7554, 0.2332, 0.4031], ["Si", 0.4874, 0.5575, 0.1782], ["O", 0.5742, 0.5846, 0.6974], ["Si", 0.5825, 0.3317, 0.2413], ["Al", 0.3149, 0.7322, 0.5599], ["O", 0.5117, 0.8683, 0.9895], ["O", 0.9992, 0.9795, 0.0797], ["O", 0.6895, 0.3459, 0.3261], ["O", 0.9814, 0.5217, 0.9832], ["O", 0.7722, 0.9312, 0.4509], ["O", 0.0758, 0.3936, 0.458], ["O", 0.4276, 0.9452, 0.1867], ["O", 0.6347, 0.2347, 0.1533], ["O", 0.8984, 0.7322, 0.4256], ["O", 0.0279, 0.6524, 0.7804], ["O", 0.008, 0.8833, 0.4982], ["O", 0.8533, 0.153, 0.7399], ["O", 0.7362, 0.7367, 0.3018], ["O", 0.0306, 0.1765, 0.5107], ["Si", 0.7194, 0.864, 0.7283], ["O", 0.6016, 0.4579, 0.8716], ["Si", 0.7937, 0.654, 0.3866], ["Si", 0.046, 0.9934, 0.9587], ["Si", 0.684, 0.3509, 0.8676], ["O", 0.5724, 0.0661, 0.0708], ["O", 0.3589, 0.6263, 0.4764], ["Si", 0.3365, 0.0024, 0.2692], ["Si", 0.3249, 0.5917, 0.3538], ["O", 0.2602, 0.2944, 0.3854], ["O", 0.621, 0.2445, 0.9293], ["O", 0.1036, 0.3551, 0.2445], ["O", 0.3134, 0.3837, 0.7593], ["O", 0.4151, 0.5757, 0.8418], ["O", 0.3762, 0.8585, 0.5441], ["O", 0.0941, 0.7475, 0.3269], ["O", 0.4383, 0.2466, 0.0565], ["O", 0.2049, 0.0284, 0.5537], ["Al", 0.9994, 0.2849, 0.1791], ["Al", 0.3221, 0.1617, 0.0629], ["O", 0.7434, 0.7382, 0.6931], ["O", 0.5765, 0.0094, 0.4743], ["Si", 0.6733, 0.9861, 0.3871], ["O", 0.8828, 0.2995, 0.369], ["Al", 0.0459, 0.7356, 0.4603], ["O", 0.0486, 0.0371, 0.6738], ["Al", 0.0213, 0.7955, 0.8291], ["Al", 0.6489, 0.7772, 0.2011], ["Si", 0.0951, 0.2366, 0.946], ["Al", 0.9048, 0.4092, 0.0156], ["O", 0.4832, 0.2726, 0.3046], ["O", 0.7053, 0.3128, 0.7404], ["O", 0.3682, 0.0396, 0.0012], ["O", 0.0805, 0.7407, 0.955], ["O", 0.641, 0.9375, 0.261], ["Al", 0.9556, 0.2993, 0.4986], ["O", 0.3004, 0.7033, 0.2801], ["O", 0.0043, 0.2947, 0.0267], ["Si", 0.465, 0.9713, 0.057], ["Si", 0.5614, 0.2058, 0.0393], ["O", 0.3013, 0.7524, 0.9718]]}, "structure_after_r2scan": {"lattice_angstrom": [[12.344, 0.062, 0.07], [0.062, 11.744, 0.14], [0.07, 0.14, 12.172]], "sites_fractional": [["Al", 0.1222, 0.6828, 0.6645], ["Si", 0.737, 0.2021, 0.6762], ["O", 0.7958, 0.3785, 0.9337], ["Al", 0.1084, 0.9115, 0.5878], ["O", 0.7003, 0.1163, 0.3367], ["O", 0.1602, 0.9408, 0.9502], ["O", 0.827, 0.9274, 0.6986], ["Si", 0.1667, 0.3876, 0.344], ["Si", 0.1868, 0.8164, 0.0061], ["O", 0.9166, 0.9381, 0.2697], ["Si", 0.5671, 0.0161, 0.6194], ["O", 0.5495, 0.6821, 0.189], ["Al", 0.898, 0.8851, 0.3998], ["O", 0.6118, 0.8942, 0.6699], ["O", 0.407, 0.562, 0.0779], ["O", 0.3172, 0.13, 0.2125], ["Al", 0.0331, 0.4764, 0.5699], ["O", 0.2016, 0.2106, 0.0199], ["O", 0.7301, 0.6156, 0.5041], ["Si", 0.9186, 0.0317, 0.1727], ["O", 0.7986, 0.0652, 0.1297], ["O", 0.1011, 0.8299, 0.7114], ["O", 0.2399, 0.9211, 0.3021], ["O", 0.0457, 0.1249, 0.8989], ["O", 0.5708, 0.4499, 0.1711], ["Si", 0.5559, 0.5772, 0.8369], ["O", 0.1714, 0.7764, 0.5366], ["O", 0.2252, 0.559, 0.9002], ["Al", 0.3604, 0.2131, 0.3323], ["O", 0.9819, 0.1432, 0.208], ["O", 0.2182, 0.511, 0.3203], ["Al", 0.083, 0.59, 0.912], ["Al", 0.917, 0.0273, 0.7374], ["O", 0.3723, 0.0638, 0.3914], ["O", 0.1686, 0.8192, 0.1351], ["Al", 0.6881, 0.6373, 0.6329], ["O", 0.5977, 0.6778, 0.9148], ["O", 0.1254, 0.3239, 0.844], ["Si", 0.6311, 0.801, 0.9651], ["Si", 0.1203, 0.1313, 0.5942], ["O", 0.4276, 0.5305, 0.294], ["O", 0.8812, 0.3781, 0.1583], ["O", 0.4406, 0.0481, 0.6277], ["Al", 0.3537, 0.9933, 0.5322], ["O", 0.8411, 0.5386, 0.335], ["Al", 0.8245, 0.4086, 0.2855], ["O", 0.1835, 0.2255, 0.6618], ["Si", 0.1895, 0.3451, 0.7276], ["O", 0.694, 0.871, 0.8679], ["O", 0.1288, 0.4522, 0.6702], ["O", 0.7, 0.8012, 0.0757], ["O", 0.9247, 0.388, 0.5812], ["O", 0.7493, 0.2298, 0.5456], ["Si", 0.2003, 0.7946, 0.2609], ["O", 0.265, 0.649, 0.6812], ["Al", 0.6758, 0.0729, 0.1911], ["O", 0.6379, 0.1107, 0.68], ["O", 0.9683, 0.9325, 0.8566], ["O", 0.0396, 0.624, 0.5583], ["Al", 0.304, 0.5369, 0.773], ["Al", 0.3413, 0.621, 0.9691], ["Al", 0.7482, 0.2358, 0.4079], ["Si", 0.4889, 0.5641, 0.1792], ["O", 0.5803, 0.5868, 0.7066], ["Si", 0.5819, 0.3349, 0.2434], ["Al", 0.308, 0.7262, 0.5529], ["O", 0.5155, 0.8647, 0.9986], ["O", 0.9842, 0.9799, 0.0669], ["O", 0.6891, 0.3488, 0.3218], ["O", 0.9852, 0.5226, 0.983], ["O", 0.7768, 0.9341, 0.4515], ["O", 0.0767, 0.4049, 0.4436], ["O", 0.4295, 0.94, 0.1962], ["O", 0.6271, 0.2342, 0.1568], ["O", 0.9022, 0.7314, 0.4178], ["O", 0.0364, 0.6479, 0.784], ["O", 0.0084, 0.887, 0.4901], ["O", 0.847, 0.1539, 0.7312], ["O", 0.7257, 0.7309, 0.3157], ["O", 0.0472, 0.1799, 0.4975], ["Si", 0.7225, 0.8581, 0.737], ["O", 0.6015, 0.4561, 0.8823], ["Si", 0.7972, 0.651, 0.3934], ["Si", 0.04, 0.998, 0.9509], ["Si", 0.686, 0.3492, 0.8733], ["O", 0.5685, 0.0634, 0.0786], ["O", 0.3358, 0.6144, 0.4697], ["Si", 0.3391, 0.0024, 0.2735], ["Si", 0.3207, 0.5914, 0.3428], ["O", 0.259, 0.296, 0.3812], ["O", 0.627, 0.2402, 0.9375], ["O", 0.1014, 0.3463, 0.24], ["O", 0.3093, 0.3927, 0.7468], ["O", 0.4214, 0.5829, 0.848], ["O", 0.3752, 0.8502, 0.5335], ["O", 0.1011, 0.7433, 0.3266], ["O", 0.4371, 0.2483, 0.0512], ["O", 0.2084, 0.0269, 0.5575], ["Al", 0.9993, 0.2819, 0.1732], ["Al", 0.323, 0.1621, 0.0639], ["O", 0.7538, 0.7272, 0.7136], ["O", 0.5823, 0.0077, 0.4835], ["Si", 0.6744, 0.9861, 0.3928], ["O", 0.8769, 0.2924, 0.3689], ["Al", 0.0463, 0.7369, 0.4565], ["O", 0.0427, 0.0396, 0.6631], ["Al", 0.0265, 0.7946, 0.8271], ["Al", 0.651, 0.7801, 0.2093], ["Si", 0.1001, 0.2401, 0.9456], ["Al", 0.9051, 0.4097, 0.0124], ["O", 0.4841, 0.2767, 0.3092], ["O", 0.6995, 0.3132, 0.7464], ["O", 0.3679, 0.0336, 0.0108], ["O", 0.0863, 0.7422, 0.9535], ["O", 0.6406, 0.9368, 0.2688], ["Al", 0.9692, 0.3014, 0.4782], ["O", 0.3037, 0.7095, 0.2707], ["O", 0.0074, 0.2959, 0.0244], ["Si", 0.4654, 0.9667, 0.0664], ["Si", 0.5584, 0.2052, 0.043], ["O", 0.3005, 0.7618, 0.9746]]}, "run_times": ["r²SCAN and HSE06 on the channel in our DFT code, 2 runs (3 to 12 atoms): 22 to 28 s each on 16 vCPUs (AMD EPYC, Intel Xeon).", "melt, quench and vibrations of the glass with PET-MAD, 6 runs (121 atoms): 1,973 to 2,787 s each on 4 vCPUs (AMD EPYC).", "r²SCAN relaxation of the glass in our DFT code, 6 runs (121 atoms): 88 to 274 s each on 16 vCPUs (AMD EPYC).", "levels of the glass in our DFT code, once with HSE06 and twice with dielectric-dependent PBE0, 6 runs (121 atoms): 221 to 248 s each on 16 vCPUs (AMD EPYC).", "melt and quench of the film with PET-MAD, 16 runs (144 atoms): 880 to 1,830 s each on 4 vCPUs (AMD EPYC, Intel Xeon).", "relaxation of the sheet on the film with PET-MAD and D3, 16 runs (180 atoms): 445 to 787 s each on 4 vCPUs (AMD EPYC).", "r²SCAN+rVV10 relaxation of the stack in our DFT code, 16 runs (180 atoms): 59 to 213 s each on 16 vCPUs (AMD EPYC, Intel Xeon)."]}